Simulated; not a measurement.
{"formula": "CaHf15O31", "space_group": "P1", "property": "electric field gradients and quadrupole couplings", "method": {"name": "r²SCAN", "program": "dft", "known_error": "In our tests on 74 crystals, 83 quadrupole couplings of various elements lay typically 10% from the measured ones, and within 25% four times in five, though small ones can be far off."}, "notes": ["The gradients are for atoms at rest. Vzz is the tensor's principal value of largest size. A coupling is the size of eQVzz/h, for the isotope's tabulated quadrupole moment Q (Stone, IAEA, INDC(NDS)-0833, 2021). A site's number counts its element's sites in the structure's order.", "Spin–orbit coupling is left out, which can move the gradients at and beside Hf. In our tests it moved some heavy elements' by next to nothing, and Bi's in Bi₂Se₃ by over half.", "The remaining notes are on the crystal's structure and ground state.", "The gap in r²SCAN is typically 20 to 30% too narrow, by our tests."], "caution": "Some of these results are doubtful; see the notes after them.", "values": {"sites": {"Ca": {"Vzz_1e21_V_per_m2": 5.46, "asymmetry": 0.34, "isotope": "43Ca", "quadrupole_coupling_size_MHz": 5.39, "highest_NQR_line_MHz": 1.14}, "Hf1": {"Vzz_1e21_V_per_m2": 11.1, "asymmetry": 0.73, "isotope": "177Hf", "quadrupole_coupling_size_MHz": 904, "highest_NQR_line_MHz": 183}, "Hf2": {"Vzz_1e21_V_per_m2": 17.5, "asymmetry": 0.44, "isotope": "177Hf", "quadrupole_coupling_size_MHz": 1428, "highest_NQR_line_MHz": 300}, "Hf3": {"Vzz_1e21_V_per_m2": -11.6, "asymmetry": 0.93, "isotope": "177Hf", "quadrupole_coupling_size_MHz": 944, "highest_NQR_line_MHz": 184}, "Hf4": {"Vzz_1e21_V_per_m2": -11.6, "asymmetry": 0.82, "isotope": "177Hf", "quadrupole_coupling_size_MHz": 947, "highest_NQR_line_MHz": 188}, "Hf5": {"Vzz_1e21_V_per_m2": -11.4, "asymmetry": 0.63, "isotope": "177Hf", "quadrupole_coupling_size_MHz": 931, "highest_NQR_line_MHz": 191}, "Hf6": {"Vzz_1e21_V_per_m2": -14.0, "asymmetry": 0.5, "isotope": "177Hf", "quadrupole_coupling_size_MHz": 1143, "highest_NQR_line_MHz": 239}, "Hf7": {"Vzz_1e21_V_per_m2": 31.3, "asymmetry": 0.75, "isotope": "177Hf", "quadrupole_coupling_size_MHz": 2547, "highest_NQR_line_MHz": 513}, "Hf8": {"Vzz_1e21_V_per_m2": 10.4, "asymmetry": 0.05, "isotope": "177Hf", "quadrupole_coupling_size_MHz": 848, "highest_NQR_line_MHz": 182}, "Hf9": {"Vzz_1e21_V_per_m2": 16.1, "asymmetry": 0.59, "isotope": "177Hf", "quadrupole_coupling_size_MHz": 1308, "highest_NQR_line_MHz": 270}, "Hf10": {"Vzz_1e21_V_per_m2": -19.7, "asymmetry": 0.66, "isotope": "177Hf", "quadrupole_coupling_size_MHz": 1602, "highest_NQR_line_MHz": 328}, "Hf11": {"Vzz_1e21_V_per_m2": 13.5, "asymmetry": 0.87, "isotope": "177Hf", "quadrupole_coupling_size_MHz": 1102, "highest_NQR_line_MHz": 217}, "Hf12": {"Vzz_1e21_V_per_m2": 12.6, "asymmetry": 0.95, "isotope": "177Hf", "quadrupole_coupling_size_MHz": 1025, "highest_NQR_line_MHz": 198}, "Hf13": {"Vzz_1e21_V_per_m2": 45.5, "asymmetry": 0.26, "isotope": "177Hf", "quadrupole_coupling_size_MHz": 3708, "highest_NQR_line_MHz": 789}, "Hf14": {"Vzz_1e21_V_per_m2": 16.2, "asymmetry": 0.53, "isotope": "177Hf", "quadrupole_coupling_size_MHz": 1318, "highest_NQR_line_MHz": 274}, "Hf15": {"Vzz_1e21_V_per_m2": -16.1, "asymmetry": 0.4, "isotope": "177Hf", "quadrupole_coupling_size_MHz": 1312, "highest_NQR_line_MHz": 276}, "O1": {"Vzz_1e21_V_per_m2": -4.02, "asymmetry": 1.0, "isotope": "17O", "quadrupole_coupling_size_MHz": 2.49, "highest_NQR_line_MHz": 0.659}, "O2": {"Vzz_1e21_V_per_m2": -2.19, "asymmetry": 0.17, "Vzz_axis": "at 81° to its shortest bond (to Hf)", "isotope": "17O", "quadrupole_coupling_size_MHz": 1.35, "highest_NQR_line_MHz": 0.404}, "O3": {"Vzz_1e21_V_per_m2": 1.68, "asymmetry": 0.75, "Vzz_axis": "towards a neighbouring Hf", "isotope": "17O", "quadrupole_coupling_size_MHz": 1.04, "highest_NQR_line_MHz": 0.286}, "O4": {"Vzz_1e21_V_per_m2": -1.25, "asymmetry": 0.94, "Vzz_axis": "at 82° to its shortest bond (to Hf)", "isotope": "17O", "quadrupole_coupling_size_MHz": 0.773, "highest_NQR_line_MHz": 0.206}, "O5": {"Vzz_1e21_V_per_m2": -2.83, "asymmetry": 0.59, "Vzz_axis": "at 84° to its shortest bond (to Hf)", "isotope": "17O", "quadrupole_coupling_size_MHz": 1.75, "highest_NQR_line_MHz": 0.496}, "O6": {"Vzz_1e21_V_per_m2": -1.06, "asymmetry": 0.78, "Vzz_axis": "at 78° to its shortest bond (to Hf)", "isotope": "17O", "quadrupole_coupling_size_MHz": 0.656, "highest_NQR_line_MHz": 0.18}, "O7": {"Vzz_1e21_V_per_m2": 1.21, "asymmetry": 0.71, "Vzz_axis": "at 61° to its shortest bond (to Hf)", "isotope": "17O", "quadrupole_coupling_size_MHz": 0.747, "highest_NQR_line_MHz": 0.207}, "O8": {"Vzz_1e21_V_per_m2": -2.48, "asymmetry": 0.49, "Vzz_axis": "at 70° to its shortest bond (to Hf)", "isotope": "17O", "quadrupole_coupling_size_MHz": 1.54, "highest_NQR_line_MHz": 0.442}, "O9": {"Vzz_1e21_V_per_m2": -2.79, "asymmetry": 0.46, "Vzz_axis": "at 52° to its shortest bond (to Hf)", "isotope": "17O", "quadrupole_coupling_size_MHz": 1.73, "highest_NQR_line_MHz": 0.499}, "O10": {"Vzz_1e21_V_per_m2": 1.11, "asymmetry": 0.97, "isotope": "17O", "quadrupole_coupling_size_MHz": 0.685, "highest_NQR_line_MHz": 0.182}, "O11": {"Vzz_1e21_V_per_m2": 1.35, "asymmetry": 0.34, "Vzz_axis": "at 17° to its shortest bond (to Hf)", "isotope": "17O", "quadrupole_coupling_size_MHz": 0.835, "highest_NQR_line_MHz": 0.245}, "O12": {"Vzz_1e21_V_per_m2": 1.73, "asymmetry": 0.61, "Vzz_axis": "at 52° to its shortest bond (to Hf)", "isotope": "17O", "quadrupole_coupling_size_MHz": 1.07, "highest_NQR_line_MHz": 0.303}, "O13": {"Vzz_1e21_V_per_m2": -1.5, "asymmetry": 0.35, "Vzz_axis": "at 51° to its shortest bond (to Hf)", "isotope": "17O", "quadrupole_coupling_size_MHz": 0.929, "highest_NQR_line_MHz": 0.272}, "O14": {"Vzz_1e21_V_per_m2": -1.25, "asymmetry": 0.54, "Vzz_axis": "at 81° to its shortest bond (to Hf)", "isotope": "17O", "quadrupole_coupling_size_MHz": 0.773, "highest_NQR_line_MHz": 0.221}, "O15": {"Vzz_1e21_V_per_m2": 0.66, "asymmetry": 0.59, "Vzz_axis": "towards a neighbouring Hf", "isotope": "17O", "quadrupole_coupling_size_MHz": 0.409, "highest_NQR_line_MHz": 0.116}, "O16": {"Vzz_1e21_V_per_m2": -0.99, "asymmetry": 0.99, "isotope": "17O", "quadrupole_coupling_size_MHz": 0.612, "highest_NQR_line_MHz": 0.162}, "O17": {"Vzz_1e21_V_per_m2": 1.29, "asymmetry": 0.26, "Vzz_axis": "at 47° to its shortest bond (to Hf)", "isotope": "17O", "quadrupole_coupling_size_MHz": 0.8, "highest_NQR_line_MHz": 0.237}, "O18": {"Vzz_1e21_V_per_m2": -1.31, "asymmetry": 0.86, "Vzz_axis": "at 80° to its shortest bond (to Hf)", "isotope": "17O", "quadrupole_coupling_size_MHz": 0.808, "highest_NQR_line_MHz": 0.219}, "O19": {"Vzz_1e21_V_per_m2": -1.6, "asymmetry": 0.89, "Vzz_axis": "at 67° to its shortest bond (to Hf)", "isotope": "17O", "quadrupole_coupling_size_MHz": 0.992, "highest_NQR_line_MHz": 0.267}, "O20": {"Vzz_1e21_V_per_m2": -1.69, "asymmetry": 0.95, "Vzz_axis": "at 73° to its shortest bond (to Hf)", "isotope": "17O", "quadrupole_coupling_size_MHz": 1.05, "highest_NQR_line_MHz": 0.279}, "O21": {"Vzz_1e21_V_per_m2": -2.33, "asymmetry": 0.56, "Vzz_axis": "at 72° to its shortest bond (to Hf)", "isotope": "17O", "quadrupole_coupling_size_MHz": 1.44, "highest_NQR_line_MHz": 0.41}, "O22": {"Vzz_1e21_V_per_m2": 1.06, "asymmetry": 0.34, "Vzz_axis": "at 52° to its shortest bond (to Hf)", "isotope": "17O", "quadrupole_coupling_size_MHz": 0.655, "highest_NQR_line_MHz": 0.192}, "O23": {"Vzz_1e21_V_per_m2": -1.56, "asymmetry": 0.81, "Vzz_axis": "at 86° to its shortest bond (to Hf)", "isotope": "17O", "quadrupole_coupling_size_MHz": 0.965, "highest_NQR_line_MHz": 0.263}, "O24": {"Vzz_1e21_V_per_m2": -0.88, "asymmetry": 0.91, "Vzz_axis": "at 67° to its shortest bond (to Hf)", "isotope": "17O", "quadrupole_coupling_size_MHz": 0.543, "highest_NQR_line_MHz": 0.146}, "O25": {"Vzz_1e21_V_per_m2": -2.76, "asymmetry": 0.27, "Vzz_axis": "towards a neighbouring Ca", "isotope": "17O", "quadrupole_coupling_size_MHz": 1.71, "highest_NQR_line_MHz": 0.506}, "O26": {"Vzz_1e21_V_per_m2": -2.22, "asymmetry": 0.66, "Vzz_axis": "at 62° to its shortest bond (to Hf)", "isotope": "17O", "quadrupole_coupling_size_MHz": 1.37, "highest_NQR_line_MHz": 0.385}, "O27": {"Vzz_1e21_V_per_m2": -0.97, "asymmetry": 0.47, "Vzz_axis": "at 57° to its shortest bond (to Hf)", "isotope": "17O", "quadrupole_coupling_size_MHz": 0.599, "highest_NQR_line_MHz": 0.173}, "O28": {"Vzz_1e21_V_per_m2": 2.05, "asymmetry": 0.72, "Vzz_axis": "at 35° to its shortest bond (to Hf)", "isotope": "17O", "quadrupole_coupling_size_MHz": 1.27, "highest_NQR_line_MHz": 0.352}, "O29": {"Vzz_1e21_V_per_m2": 1.2, "asymmetry": 0.57, "Vzz_axis": "towards a neighbouring Hf", "isotope": "17O", "quadrupole_coupling_size_MHz": 0.741, "highest_NQR_line_MHz": 0.211}, "O30": {"Vzz_1e21_V_per_m2": -0.78, "asymmetry": 0.69, "Vzz_axis": "at 63° to its shortest bond (to Hf)", "isotope": "17O", "quadrupole_coupling_size_MHz": 0.485, "highest_NQR_line_MHz": 0.135}, "O31": {"Vzz_1e21_V_per_m2": -1.2, "asymmetry": 0.92, "Vzz_axis": "at 42° to its shortest bond (to Hf)", "isotope": "17O", "quadrupole_coupling_size_MHz": 0.74, "highest_NQR_line_MHz": 0.198}}}, "structure": {"cell": {"a": 6.789, "b": 7.964, "c": 10.355, "alpha": 90.17, "beta": 90.24, "gamma": 91.91}, "sites": [["Ca", "1a", 0.0007, 0.0006, -0.0011], ["Hf", "1a", 0.0015, 0.994, 0.5098], ["Hf", "1a", 0.0159, 0.4257, 0.4692], ["Hf", "1a", 0.016, 0.4291, 0.9718], ["Hf", "1a", 0.2483, 0.7467, 0.722], ["Hf", "1a", 0.2599, 0.177, 0.2573], ["Hf", "1a", 0.2674, 0.1773, 0.7628], ["Hf", "1a", 0.272, 0.7413, 0.2272], ["Hf", "1a", 0.4928, 0.4904, 0.5175], ["Hf", "1a", 0.4991, 0.4957, 0.0082], ["Hf", "1a", 0.516, 0.9252, 0.9693], ["Hf", "1a", 0.5177, 0.9329, 0.4718], ["Hf", "1a", 0.7473, 0.2381, 0.2167], ["Hf", "1a", 0.7479, 0.6579, 0.2715], ["Hf", "1a", 0.7541, 0.2456, 0.7205], ["Hf", "1a", 0.7656, 0.676, 0.7618], ["O", "1a", 0.0388, 0.6152, 0.3163], ["O", "1a", 0.0427, 0.2432, 0.1238], ["O", "1a", 0.0487, 0.2261, 0.6123], ["O", "1a", 0.0488, 0.6014, 0.8238], ["O", "1a", 0.2083, 0.5868, 0.0754], ["O", "1a", 0.2128, 0.5708, 0.5735], ["O", "1a", 0.2175, 0.9418, 0.3673], ["O", "1a", 0.2425, 0.9484, 0.8583], ["O", "1a", 0.2818, 0.9578, 0.1218], ["O", "1a", 0.2946, 0.9771, 0.6079], ["O", "1a", 0.2939, 0.3591, 0.3992], ["O", "1a", 0.2993, 0.3513, 0.9089], ["O", "1a", 0.4595, 0.6873, 0.8637], ["O", "1a", 0.4639, 0.3207, 0.1539], ["O", "1a", 0.4652, 0.3184, 0.6559], ["O", "1a", 0.4735, 0.6931, 0.3684], ["O", "1a", 0.5424, 0.7232, 0.6202], ["O", "1a", 0.5425, 0.1088, 0.3335], ["O", "1a", 0.548, 0.7201, 0.1263], ["O", "1a", 0.5599, 0.1096, 0.8336], ["O", "1a", 0.7038, 0.0523, 0.0938], ["O", "1a", 0.7168, 0.4446, 0.3732], ["O", "1a", 0.7183, 0.0673, 0.5785], ["O", "1a", 0.7211, 0.4471, 0.8709], ["O", "1a", 0.7793, 0.8336, 0.9088], ["O", "1a", 0.7904, 0.4794, 0.1141], ["O", "1a", 0.7936, 0.4717, 0.6111], ["O", "1a", 0.7991, 0.8572, 0.3925], ["O", "1a", 0.964, 0.8217, 0.6536], ["O", "1a", 0.9681, 0.1949, 0.3622], ["O", "1a", 0.9791, 0.2108, 0.852]], "relaxed_in": "r²SCAN", "starting_structure": "a calculated one from the Open Quantum Materials Database"}, "ground_state": {"method": "r²SCAN", "program": "dft", "energy_above_hull_meV_per_atom": 48, "magnetic_order": "none"}, "notes_on_the_results": {"notes": ["By Löwdin's projections, O1's p orbital along the axis of Vzz holds 1.73 electrons, and the two across it 1.64 each on average; O5's p orbital along the axis of Vzz holds 1.71 electrons, and the two across it 1.65 each on average; O9's p orbital along the axis of Vzz holds 1.70 electrons, and the two across it 1.66 each on average. These counts move charge from anions to cations, so they compare only between sites with like neighbours, and to about 0.03 electron. In our tests an imbalance of under 0.2 electron followed the gradient poorly.", "Where the asymmetry is near 1, Vzz's sign and axis say little."]}, "run_times": {"this_property": ["r²SCAN single point with electric field gradients (47 atoms, 72 k-points): 75 s on 16 vCPUs (AMD EPYC).", "r²SCAN single point (47 atoms, 72 k-points): 2.2 min on 16 vCPUs (AMD EPYC).", "Together these used 55 vCPU-minutes."]}}